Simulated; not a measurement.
{"property": "hyperfine couplings of a paramagnetic defect, as ESR and ENDOR would see them", "host": "monoclinic HfO₂", "formula": "HfO2", "defect": "Si on a site of Hf next to Si on a site of Hf", "symbol": "Si_Hf–Si_Hf", "charge": -1, "spin_S": "1/2", "method": "Every coupling is calculated by DFT, and not measured, in the plane-wave PAW program VASP 6.6.1 (a patched build), with the tensors as in Szász, Hornos, Marsman and Gali (Phys. Rev. B 88, 075202). Each is under its method's name: the screened hybrid HSE06; DD-PBE0, an unscreened hybrid with a share of 1/ε∞ = 0.22 of exact exchange (with ε∞ from r²SCAN in our DFT code); the meta-GGA r²SCAN; or the GGA PBEsol. With less exact exchange a trapped carrier tends to spread further. The cell has 144 sites, on r²SCAN's lattice from our DFT code, with the Γ point alone, a cutoff of 400 eV and the PAW files Hf_sv, O and Si_GW. The starting structure and the spin came from an earlier search over sites, shapes and spins, in r²SCAN and HSE06 in our DFT code. HSE06 relaxed it at that spin, aiming at forces under 0.05 eV/Å. Each method was then made self-consistent at that one structure and spin, from HSE06's orbitals. The contact term includes VASP's perturbative term for the core's polarisation at O, which VASP finds with a GGA's potential in every method. It leaves out the frozen core's polarisation at Hf and Si. No quadrupole coupling is given for Hf, as the field gradient there depends too much on the PAW file or on spin–orbit coupling. The calculation is scalar-relativistic, with no spin–orbit coupling, and so has no g shift and no orbital term. It has no vibrations either. Nuclear spins, moments and abundances are from EasySpin's table, after Stone (IAEA INDC(NDS)-0658 and 0650).", "lab_check": "For nuclei other than transition-metal guests' own, the method passed its check against 73 measured couplings of 45 centres: HSE06's median error in a coupling's size was 7%, with 65 within 30%. DD-PBE0's was 7%, r²SCAN's 10% and PBEsol's 19%. HSE06's median error in 16 measured quadrupole couplings' sizes was 8%, and 58 of 71 centres had the point group of their source's model. Signs weren't checked, and many of the measured values were read from abstracts or from others' tables. Another 8 measured centres have no finished calculation.", "known_error": "In tests in HSE06 on a few centres, the largest coupling of the atom with the most spin changed by up to 7% in a cell twice as large (5 centres, in SiC, AlN, Si₃N₄ and HfO₂), by up to 3% with a higher cutoff and finer grids (9 centres), and by under 1% when relaxed further (10). In the first two of those tests, weaker couplings changed by up to 11% and 6%. All of those were at the Γ point. For five more centres in smaller cells of InGaZnO₄, In₂O₃ and ZnO, three of them at a mean-value point, the higher cutoff and finer grids changed none by over 4%. In narrower gaps the spin reaches further, and the errors are larger: for Se⁺ in Si, in PBEsol, 512 sites on a mesh changed the nearest Si's coupling by about 20%, and a weaker one by over a factor of two. Each PAW file was tested on a few small radicals or free ions, against all-electron X2C in PySCF in the same functional, with the coupling's operator by our own code. Each isotope below has VASP's error in a for the worst test with s-like spin, and for the worst with pure p or d spin, whose a comes from polarisation alone, where there was such a test. Those errors are percentages of the all-electron HSE06 value, and a positive one lies on the side away from zero. With p or d spin, much of r²SCAN's and PBEsol's difference from HSE06 in a is this error in the core's treatment, so b and the atoms' spins compare the functionals more fairly. The field gradients weren't tested in that way. Quadrupole couplings of B, Zn, Ga, Ge and In may be somewhat off. Searching 61 defects again, with three times the random moves, found a lower state at 7 of their 183 stable charges (4%).", "definitions": "Couplings are for H = S·A·I, with the state's whole spin S, and include the sign of the isotope's magnetic moment. The isotropic part a is the contact term. The axial part b is half of the dipolar principal value of largest size, so an axial tensor has a + 2b along its axis and a − b across it. At g = 2, 28.0 MHz splits a line by 1 mT. Vzz is the electric field gradient's principal value of largest size, and η is |Vxx − Vyy|/|Vzz|. In the methods other than HSE06, b and Vzz are from the principal values whose axes lie nearest to HSE06's. An atom's spin is the net spin, in electrons, of all the space that is nearer to it than to any other atom, so a vacancy's is shared among its neighbours. The parts by angular momentum are those within its PAW sphere, which misses much of a diffuse orbital and can take in some of a neighbour's. Places are in Å from the defect's middle. They and the axes are in the Cartesian frame of the primitive cell below. A small v is a vacancy.", "notes": ["In the search this charge was never the lowest, at any Fermi level in the gap, so it would be seen only out of equilibrium, as after light or irradiation."], "structure_in_HSE06": {"in_words": "One Si lies 0.51 Å from a 7-fold site of Hf, with 4 O at 1.66 to 1.72 Å. One Si lies 0.62 Å from a 7-fold site of Hf, with 3 O at 1.67 to 1.70 Å. Those two atoms are 3.97 Å apart.", "atoms_as_element_x_y_z_spin": ["Si -0.25 1.57 1.19 0.00", "Si 0.25 -1.57 -1.19 0.61", "O 1.03 0.53 1.44 0.00", "O 0.35 2.93 0.46 0.00", "O -1.32 0.71 0.25 0.02", "O 0.85 -2.85 -2.08 0.05", "O 1.48 -0.43 -1.14 0.06", "O 0.51 -2.08 0.40 0.05", "O -0.11 2.14 2.81 0.00", "O -1.95 -2.58 -0.27 0.06", "O -1.95 -0.06 2.57 0.00", "O -1.03 0.20 -2.87 0.07", "O -2.48 2.84 2.28 0.00", "O -1.56 -2.57 -3.15 0.02", "Hf 2.27 -1.00 0.82 0.00", "O -2.06 2.94 -0.65 0.00"]}, "spin_on_all_atoms_by_element": {"HSE06": {"Hf": 0.03, "O": 0.36, "Si": 0.61}, "DD-PBE0": {"Hf": 0.03, "O": 0.36, "Si": 0.61}, "r²SCAN": {"Hf": 0.04, "O": 0.35, "Si": 0.61}, "PBEsol": {"Hf": 0.05, "O": 0.38, "Si": 0.56}}, "isotopes": {"²⁹Si": {"I": "1/2", "γ/2π_MHz/T": -8.465, "natural_abundance_percent": 4.6832, "tests_on_radicals": {"with s-like spin": {"all_electron_a_in_HSE06_MHz": -416, "VASP's_error_percent": {"HSE06": 1, "r²SCAN": -5, "PBEsol": 2}}, "with pure p spin": {"all_electron_a_in_HSE06_MHz": -145, "VASP's_error_percent": {"HSE06": 3, "r²SCAN": -15, "PBEsol": 8}}, "VASP's_error_in_b_in_HSE06_percent": -1}}, "¹⁷O": {"I": "5/2", "γ/2π_MHz/T": -5.774, "Q_barn": -0.0256, "natural_abundance_percent": 0.038, "tests_on_radicals": {"with s-like spin": {"all_electron_a_in_HSE06_MHz": -275, "VASP's_error_percent": {"HSE06": 3, "r²SCAN": 15, "PBEsol": 6}}, "with pure p spin": {"all_electron_a_in_HSE06_MHz": -58.8, "VASP's_error_percent": {"HSE06": 5, "r²SCAN": 69, "PBEsol": 19}}, "VASP's_error_in_b_in_HSE06_percent": 2}}, "¹⁷⁷Hf": {"I": "7/2", "γ/2π_MHz/T": 1.728, "Q_barn": 3.37, "natural_abundance_percent": 18.6, "tests_on_radicals": {"with pure d spin": "none", "with s-like spin": {"all_electron_a_in_HSE06_MHz": 511, "VASP's_error_percent": {"HSE06": 10, "r²SCAN": 10, "PBEsol": 12}}, "VASP's_error_in_b_in_HSE06_percent": -7}}}, "about_the_shells": "No symmetry was imposed on the runs. The approximate point group has those of the crystal's operations that keep the nearby atoms within 0.07 Å (0.2 Å in a flexible network, if its bonds match), and the main spins and their couplings within 15%, in HSE06 or on a mesh if one was run. Spins and tensors are averaged over it, since the supercell and its k-point often have less symmetry than the defect. Where they split like nuclei by more than that, the group found is too low. A shell is the nuclei of one element that lie about as far from the defect's middle and whose principal values match within about 5% of the largest, by symmetry or by chance. Its values are their mean, and its place, neighbours and axis are those of one of them. Only the defect's own atoms, those with the most spin and the most strongly coupled are given, and none that lies nearly as close to the defect's image in the next cell. The values are for one frozen structure, whose spin can be gathered on fewer atoms than ESR finds. A real centre that hops or tunnels between like distortions shows their average, and one on another of the host's sites may differ.", "approximate_point_group": "C1", "shells": [{"nucleus": "²⁹Si", "count": 1, "role": "the defect's own and the one with the most spin in HSE06", "place_Å": "0.25 -1.57 -1.19", "neighbours": "3 O at 1.67 to 1.70 Å", "spin_on_each_atom": {"HSE06": 0.61, "DD-PBE0": 0.606, "r²SCAN": 0.61, "PBEsol": 0.562}, "spin_in_its_sphere_in_HSE06": {"s": 0.177, "p": 0.172, "d": 0.006}, "isotropic_a_MHz": {"HSE06": -1654, "DD-PBE0": -1646, "r²SCAN": -1647, "PBEsol": -1533}, "axial_b_MHz": {"HSE06": -59.4, "DD-PBE0": -58.9, "r²SCAN": -58.7, "PBEsol": -52.8}, "principal_values_in_HSE06_MHz": [-1772, -1595, -1594], "axis_of_b_in_HSE06": "0.91 -0.34 0.24"}, {"nucleus": "²⁹Si", "count": 1, "role": "the defect's own", "place_Å": "-0.25 1.57 1.19", "from_the_nearest_atom_with_the_most_spin_Å": 3.97, "neighbours": "4 O at 1.66 to 1.72 Å", "spin_on_each_atom": {"HSE06": 0.002, "DD-PBE0": 0.002, "r²SCAN": 0.002, "PBEsol": 0.003}, "spin_in_its_sphere_in_HSE06": {"p": 0.001}, "isotropic_a_MHz": {"HSE06": -4.54, "DD-PBE0": -4.74, "r²SCAN": -5.47, "PBEsol": -7.6}, "axial_b_MHz": {"HSE06": 0.27, "DD-PBE0": 0.27, "r²SCAN": 0.29, "PBEsol": 0.31}, "principal_values_in_HSE06_MHz": [-4.93, -4.68, -4.0], "axis_of_b_in_HSE06": "-0.11 -0.64 0.76"}, {"nucleus": "¹⁷O", "count": 1, "place_Å": "-1.03 0.19 -2.87", "from_the_nearest_atom_with_the_most_spin_Å": 2.75, "neighbours": "3 Hf at 2.09 to 2.15 Å", "spin_on_each_atom": {"HSE06": 0.066, "DD-PBE0": 0.066, "r²SCAN": 0.065, "PBEsol": 0.068}, "spin_in_its_sphere_in_HSE06": {"s": 0.006, "p": 0.032}, "isotropic_a_MHz": {"HSE06": -57.1, "DD-PBE0": -56.9, "r²SCAN": -61.3, "PBEsol": -53.6}, "core's_part_of_a_in_HSE06_MHz": 4.67, "axial_b_MHz": {"HSE06": -6.8, "DD-PBE0": -6.85, "r²SCAN": -6.87, "PBEsol": -6.72}, "principal_values_in_HSE06_MHz": [-70.7, -50.4, -50.2], "axis_of_b_in_HSE06": "0.34 -0.64 0.68", "quadrupole_coupling_eQVzz/h_MHz": {"HSE06": 0.69, "DD-PBE0": 0.65, "r²SCAN": 0.61, "PBEsol": 0.36}, "η_in_HSE06": 0.58}, {"nucleus": "¹⁷O", "count": 1, "place_Å": "1.48 -0.43 -1.14", "from_the_nearest_atom_with_the_most_spin_Å": 1.68, "neighbours": "1 Si at 1.68 Å and 2 Hf at 2.10 to 2.18 Å", "spin_on_each_atom": {"HSE06": 0.057, "DD-PBE0": 0.057, "r²SCAN": 0.055, "PBEsol": 0.058}, "spin_in_its_sphere_in_HSE06": {"s": 0.006, "p": 0.043}, "isotropic_a_MHz": {"HSE06": -49.8, "DD-PBE0": -49.5, "r²SCAN": -51.4, "PBEsol": -46.8}, "core's_part_of_a_in_HSE06_MHz": 6.9, "axial_b_MHz": {"HSE06": -9.64, "DD-PBE0": -9.65, "r²SCAN": -9.52, "PBEsol": -9.12}, "principal_values_in_HSE06_MHz": [-69.1, -40.7, -39.7], "axis_of_b_in_HSE06": "0.95 0.12 0.27", "quadrupole_coupling_eQVzz/h_MHz": {"HSE06": -2.94, "DD-PBE0": -2.92, "r²SCAN": -2.77, "PBEsol": -2.67}, "η_in_HSE06": 0.59}, {"nucleus": "¹⁷O", "count": 1, "place_Å": "0.85 -2.85 -2.08", "from_the_nearest_atom_with_the_most_spin_Å": 1.67, "neighbours": "1 Si at 1.67 Å and 2 Hf at 2.12 to 2.19 Å", "spin_on_each_atom": {"HSE06": 0.046, "DD-PBE0": 0.046, "r²SCAN": 0.044, "PBEsol": 0.046}, "spin_in_its_sphere_in_HSE06": {"s": 0.006, "p": 0.032}, "isotropic_a_MHz": {"HSE06": -52.5, "DD-PBE0": -52.4, "r²SCAN": -53.6, "PBEsol": -51.3}, "core's_part_of_a_in_HSE06_MHz": 4.86, "axial_b_MHz": {"HSE06": -7.64, "DD-PBE0": -7.65, "r²SCAN": -7.45, "PBEsol": -7.12}, "principal_values_in_HSE06_MHz": [-67.8, -45.4, -44.3], "axis_of_b_in_HSE06": "-0.68 0.71 0.20", "quadrupole_coupling_eQVzz/h_MHz": {"HSE06": -3.51, "DD-PBE0": -3.49, "r²SCAN": -3.34, "PBEsol": -3.28}, "η_in_HSE06": 0.57}, {"nucleus": "¹⁷O", "count": 1, "place_Å": "-1.95 -2.58 -0.27", "from_the_nearest_atom_with_the_most_spin_Å": 2.59, "neighbours": "3 Hf at 2.11 to 2.21 Å", "spin_on_each_atom": {"HSE06": 0.06, "DD-PBE0": 0.061, "r²SCAN": 0.058, "PBEsol": 0.061}, "spin_in_its_sphere_in_HSE06": {"s": 0.005, "p": 0.032}, "isotropic_a_MHz": {"HSE06": -40.1, "DD-PBE0": -39.8, "r²SCAN": -43.5, "PBEsol": -35.8}, "core's_part_of_a_in_HSE06_MHz": 4.96, "axial_b_MHz": {"HSE06": -6.87, "DD-PBE0": -6.88, "r²SCAN": -6.72, "PBEsol": -6.38}, "principal_values_in_HSE06_MHz": [-53.9, -33.3, -33.2], "axis_of_b_in_HSE06": "0.60 0.58 -0.55", "quadrupole_coupling_eQVzz/h_MHz": {"HSE06": 0.94, "DD-PBE0": 0.92, "r²SCAN": 0.87, "PBEsol": 0.82}, "η_in_HSE06": 0.6}, {"nucleus": "¹⁷O", "count": 1, "place_Å": "0.51 -2.08 0.40", "from_the_nearest_atom_with_the_most_spin_Å": 1.7, "neighbours": "1 Si at 1.70 Å and 2 Hf at 2.11 to 2.15 Å", "spin_on_each_atom": {"HSE06": 0.048, "DD-PBE0": 0.048, "r²SCAN": 0.046, "PBEsol": 0.048}, "spin_in_its_sphere_in_HSE06": {"s": 0.004, "p": 0.036}, "isotropic_a_MHz": {"HSE06": -30.1, "DD-PBE0": -29.8, "r²SCAN": -31.5, "PBEsol": -27.1}, "core's_part_of_a_in_HSE06_MHz": 6.01, "axial_b_MHz": {"HSE06": -8.23, "DD-PBE0": -8.23, "r²SCAN": -8.07, "PBEsol": -7.71}, "principal_values_in_HSE06_MHz": [-46.5, -22.1, -21.5], "axis_of_b_in_HSE06": "0.61 -0.39 0.69", "quadrupole_coupling_eQVzz/h_MHz": {"HSE06": 2.44, "DD-PBE0": 2.4, "r²SCAN": 2.2, "PBEsol": 2.15}, "η_in_HSE06": 0.78}, {"nucleus": "¹⁷⁷Hf", "count": 1, "place_Å": "2.61 -4.01 -1.83", "from_the_nearest_atom_with_the_most_spin_Å": 3.46, "neighbours": "7 O at 2.04 to 2.23 Å", "spin_on_each_atom": {"HSE06": 0.008, "DD-PBE0": 0.008, "r²SCAN": 0.008, "PBEsol": 0.01}, "spin_in_its_sphere_in_HSE06": {"d": 0.008}, "isotropic_a_MHz": {"HSE06": 11.6, "DD-PBE0": 11.7, "r²SCAN": 11.1, "PBEsol": 11.9}, "axial_b_MHz": {"HSE06": 0.85, "DD-PBE0": 0.86, "r²SCAN": 0.76, "PBEsol": 0.89}, "principal_values_in_HSE06_MHz": [13.3, 10.8, 10.6], "axis_of_b_in_HSE06": "0.83 -0.53 0.15"}], "agreement_between_methods": {"about": "Each is against HSE06. The overlap is 1 − Σ|s − s′|/Σ(|s| + |s′|) over all atoms, and is 1 where their spins are the same. The counts and the mean are over the shells above that have a principal value of 5 MHz or more in HSE06, and the mean is of the changes' sizes, in the principal value whose axis lies nearest to that of HSE06's largest. DD-PBE0 has nearly HSE06's share of exact exchange in this host, so their agreement is little test.", "DD-PBE0": {"overlap_of_the_atoms'_spins": 1.0, "shells_with_the_same_sign_of_a": "7 of 7", "same_strongest_shell": true, "mean_change_in_the_largest_principal_value_percent": 1}, "r²SCAN": {"overlap_of_the_atoms'_spins": 0.99, "shells_with_the_same_sign_of_a": "7 of 7", "same_strongest_shell": true, "mean_change_in_the_largest_principal_value_percent": 3}, "PBEsol": {"overlap_of_the_atoms'_spins": 0.95, "shells_with_the_same_sign_of_a": "7 of 7", "same_strongest_shell": true, "mean_change_in_the_largest_principal_value_percent": 6}}, "host_crystal": {"space_group": "P2_1/c", "primitive_cell_Å": ["5.1136 0.0000 -0.0068", "0.0000 5.1816 0.0000", "-0.8647 0.0000 5.2237"], "supercell_matrix": [[-1, 2, -1], [1, 2, 1], [2, -1, -1]], "nearest_image_Å": 12.4}, "run_times": ["a rough start in PBEsol or PBEsol+U, an HSE06 relaxation, and the couplings in HSE06 and then in the three other methods, in VASP (144 atoms): 6,622 s on 16 vCPUs (Intel Xeon)."]}